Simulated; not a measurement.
{"formula": "Nb2As", "space_group": "Pnma", "property": "relaxed structure and formation energy", "method": {"name": "r²SCAN", "program": "dft", "known_error": "On compounds other than oxides and halides in our tests, it missed measured formation enthalpies by 0.06 eV per atom and volumes by 1.6% on average. Its competing phases and elements may have used any of our builds. Put on one zero, their energies agreed within 0.13 meV per atom in nine of ten, but about one magnetic run in fifty ended in another state."}, "notes": ["A learned potential took the relaxation's first steps, and DFT finished it. No distortion of lower symmetry was looked for, except any that an order of spins or orbitals brings, so the crystal may be unstable against one.", "The hull is built from a list of measured and predicted phases of these elements, in the same method. Most of those were relaxed by a learned potential and then loosely by DFT, which in a few left the potential's cell as it was.", "In our tests the cohesive energies of 22 transition metals missed by 0.4 eV per atom on average, and a compound carries its elements' errors in proportion.", "The states at the Fermi level are averaged over about 0.1 eV.", "A label such as Nb1 counts that element's sites, in the structure's order.", "The formation energy is relative to bcc Nb and black As (not its usual form)."], "values": {"formation_energy_eV_per_atom": -0.585, "energy_above_hull_meV_per_atom": 55, "cohesive_energy_eV_per_atom": 5.83, "band_gap_eV": 0.0, "states_at_fermi_level_per_eV_per_atom": 0.52, "unenhanced_sommerfeld_coefficient_mJ_per_K2_per_mol_of_atoms": 1.23, "density_g_per_cm3": 8.48, "volume_Å3_per_atom": 17.02, "magnetic_order": "none", "dimensions_of_bonding": 3, "is_polar": false, "nearest_neighbours_Å": {"Nb–As": 2.57}, "neighbours": {"Nb1": "5 As (2 at 2.69, 2 at 2.77 and 1 at 3.02 Å) and 10 Nb at 2.94 to 3.52 Å", "Nb2": "4 As (2 at 2.57, 1 at 2.60 and 1 at 2.76 Å) and 10 Nb at 2.82 to 3.52 Å", "As": "9 Nb at 2.57 to 3.02 Å"}, "lowest_mixture_of_other_formulas": [{"formula": "Nb7As4", "space_group": "C2/m", "share_of_atoms": 0.733, "formation_energy_eV_per_atom": -0.66, "structure_is_from": "the Materials Project"}, {"formula": "Nb3As", "space_group": "P4_2/n", "share_of_atoms": 0.267, "formation_energy_eV_per_atom": -0.508, "structure_is_from": "the Materials Project"}], "energy_above_that_mixture_meV_per_atom": 34}, "structure": {"cell": {"a": 6.867, "b": 3.522, "c": 8.445}, "sites": [["Nb", "4c", 0.0383, 0.25, 0.1632], ["Nb", "4c", 0.1433, 0.25, 0.5593], ["As", "4c", 0.2562, 0.25, 0.8531]], "relaxed_in": "r²SCAN", "before_relaxation": {"source": "a calculated one from the Open Quantum Materials Database", "space_group": "Pnma", "cell": {"a": 6.906, "b": 3.537, "c": 8.489}, "sites": [["Nb", "4c", 0.0377, 0.25, 0.1641], ["Nb", "4c", 0.1434, 0.25, 0.5595], ["As", "4c", 0.2567, 0.25, 0.8531]]}}, "notes_on_the_results": {"notes": ["Through its 5 As, Nb1 shares edges with 12 Nb, and corners with 16 Nb (Nb–As–Nb 104 to 140°). Through its 4 As, Nb2 shares edges with 8 Nb, and corners with 16 Nb (Nb–As–Nb 86 to 138°).", "The crystal lies 55 meV per atom above another structure of this formula, one built by analogy in space group Pnnm. That structure has a formation energy of −0.640 eV per atom and 17.3 Å³ per atom, and is listed with 36 atoms in its primitive cell. On its own mesh of k-points, that structure's gap is zero in r²SCAN.", "Another structure of this formula, one from the Materials Project in space group Pmma, lies 50 meV per atom below the crystal.", "No lower state came from starting with parallel or opposed spins."]}, "run_times": {"relaxation_and_ground_state": ["The learned potential PET-MAD, first guess at the structure, which DFT may not use (12 atoms): 18 s on 4 vCPUs (AMD EPYC).", "r²SCAN single point, 9 runs (12 atoms): from 15 s (192 k-points, light settings) to 64 s (168 k-points, spin-polarised, light settings) on 4 vCPUs (Intel Xeon), summing to 5.5 min.", "r²SCAN single point, 3 runs (spin-polarised, light settings): from 8 s (12 atoms, 168 k-points) to 20 s (24 atoms, 96 k-points) on 16 vCPUs, summing to 44 s.", "r²SCAN relaxation (12 atoms, 192 k-points, 5 steps): 7 s on 16 vCPUs (AMD EPYC).", "r²SCAN single point with band energies (12 atoms, 240 k-points, bands at 204 k-points): 8 s on 16 vCPUs (AMD EPYC).", "Together these used 39 vCPU-minutes."]}}